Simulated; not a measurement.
{"formula": "K3(CO3)2", "space_group": "Pnnm", "property": "relaxed structure and formation energy", "method": {"name": "r²SCAN", "program": "dft", "known_error": "On oxides and halides in our tests, it missed measured formation enthalpies by 0.07 eV per atom and volumes by 1% on average. Its competing phases and elements may have used any of our builds. Put on one zero, their energies agreed within 0.13 meV per atom in nine of ten, but about one magnetic run in fifty ended in another state."}, "notes": ["A learned potential took the relaxation's first steps, and DFT finished it. No distortion of lower symmetry was looked for, except any that an order of spins or orbitals brings, so the crystal may be unstable against one.", "The hull is built from a list of measured and predicted phases of these elements, in the same method. Most of those were relaxed by a learned potential and then loosely by DFT, which in a few left the potential's cell as it was.", "The states at the Fermi level are averaged over about 0.1 eV.", "A label such as K1 counts that element's sites, in the structure's order.", "The formation energy is relative to bcc K, graphite and O₂ molecules.", "Our list of phases has no other structure of this formula, so none was compared.", "r²SCAN can give a metal moments that are too large, or that the real one lacks, and can choose the wrong order."], "caution": "Some of these results are doubtful; see the notes after them.", "structure": {"cell": {"a": 5.26, "b": 7.079, "c": 10.012}, "sites": [["K", "2a", 0, 0, 0], ["K", "4f", 0, 0.5, 0.187], ["C", "4g", 0.4787, 0.2632, 0], ["O", "4g", 0.2864, 0.6914, 0], ["O", "8h", 0.1392, 0.7379, 0.3894]], "relaxed_in": "r²SCAN", "before_relaxation": {"source": "a calculated one from the Alexandria database", "space_group": "Pnnm", "cell": {"a": 5.347, "b": 7.233, "c": 10.146}, "sites": [["K", "2a", 0, 0, 0], ["K", "4f", 0, 0.5, 0.1865], ["C", "4g", 0.4786, 0.2606, 0], ["O", "4g", 0.287, 0.6965, 0], ["O", "8h", 0.1393, 0.7367, 0.3898]]}}, "values": {"formation_energy_eV_per_atom": -1.722, "energy_above_hull_meV_per_atom": 47, "cohesive_energy_eV_per_atom": 4.89, "band_gap_eV": 0.0, "states_at_fermi_level_per_eV_per_atom": 0.78, "unenhanced_sommerfeld_coefficient_mJ_per_K2_per_mol_of_atoms": 1.84, "density_g_per_cm3": 2.11, "volume_Å3_per_atom": 16.95, "magnetic_order": "ferromagnetic", "kind_of_order_is_decided_in_this_method": false, "net_moment_μB_per_formula_unit": 1.0, "dimensions_of_bonding": 3, "is_polar": false, "nearest_neighbours_Å": {"C–O": 1.28, "K–O": 2.65}, "neighbours": {"K1": "6 O (2 at 2.65 and 4 at 2.77 Å)", "K2": "6 O (2 at 2.73 and 4 at 2.76 Å)", "C": "3 O at 1.28 Å", "O1": "1 C at 1.28 Å and 3 K (1 at 2.65 and 2 at 2.76 Å)", "O2": "1 C at 1.28 Å and 3 K (1 at 2.73, 1 at 2.76 and 1 at 2.77 Å)"}, "shortest_distances_of_other_pairs_Å": {"K–K": 3.75}, "lowest_mixture_of_other_formulas": [{"formula": "K2CO3", "space_group": "P2_1/c", "share_of_atoms": 0.545, "formation_energy_eV_per_atom": -1.914, "structure_is_from": "the Materials Project"}, {"formula": "K2C2O5", "space_group": "P2_1", "share_of_atoms": 0.409, "formation_energy_eV_per_atom": -1.768, "structure_is_from": "our own calculations"}, {"formula": "O2", "space_group": "C2/m", "share_of_atoms": 0.045, "formation_energy_eV_per_atom": -0.028, "structure_is_from": "the Materials Project"}], "energy_above_that_mixture_meV_per_atom": 47}, "notes_on_the_results": {"notes": ["The relaxed crystal is itself among the listed phases, one from Alexandria.", "The magnetic order is undecided, since a rougher run with opposed spins, which are slight within the atomic spheres, ended near or below parallel spins and wasn't followed up.", "Its Fermi level lies about 0.1 eV above a gap of about 0.6 eV, with 2 electrons between them for every 22 atoms, and less than 0.1 eV below a gap of about 4.6 eV, with 2 holes between them for every 22 atoms. The crystal's carriers and moments are those of holes in its anions' p bands. A functional without exact exchange spreads such holes too far, and so can a hybrid on the same symmetric structure. A real crystal would probably trap them, on single anions or in bonds between two, and not be a magnetic metal."]}, "run_times": {"relaxation_and_ground_state": ["The learned potential PET-MAD, first guess at the structure, which DFT may not use (22 atoms): 14 s on 4 vCPUs (AMD EPYC).", "r²SCAN single point, 8 runs (22 atoms): from 12 s (48 k-points, light settings) to 30 s (48 k-points, spin-polarised, light settings) on 4 vCPUs, summing to 2.8 min.", "r²SCAN single point, 5 runs: from 10 s (22 atoms, 72 k-points, spin-polarised, light settings) to 22 s (22 atoms, 240 k-points, spin-polarised) on 16 vCPUs (AMD EPYC), summing to 77 s.", "r²SCAN relaxation (22 atoms, 108 k-points, spin-polarised, 6 steps): 24 s on 16 vCPUs (AMD EPYC).", "r²SCAN single point with band energies, 2 runs (22 atoms, 240 k-points, spin-polarised): 34 s (bands at 22 k-points) and 39 s (bands at 138 k-points) on 16 vCPUs (AMD EPYC).", "Together these used 59 vCPU-minutes."]}}